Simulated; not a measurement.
{"formula": "CoRuAl2", "space_group": "P4/mmm", "property": "magnetic ground state among collinear orders", "method": {"name": "r²SCAN", "program": "dft", "known_error": "On metals of V to Ni other than oxides and halides in our tests, it told rightly whether a magnet has a net moment or is an antiferromagnet in 82 of 96, made strong magnets' net moments 14% too large on average, and gave moments to 13 of 22 that have no magnetic order. Its competing phases and elements may have used any of our builds. Put on one zero, their energies agreed within 0.13 meV per atom in nine of ten, but about one magnetic run in fifty ended in another state."}, "notes": ["The moments are spins alone, and a site's is that within a sphere whose radius is about 0.4 of its atom's shortest bond.", "r²SCAN puts the magnetic metals Cr, Fe and Co too low in energy beside many of their compounds, so one that has been made can seem unstable, most of all where that element is among its competing phases.", "Plain r²SCAN's moments in the antiferromagnetic metals that we tested were about right where the measured ones are large, but 1 to 2 μB too high where those are about 2 μB or less. Plain r²SCAN also gives moments, small or large, to many metals that have no magnetic order."], "caution": "Some of these results are doubtful; see the notes after them.", "structure": {"cell": {"a": 2.928, "c": 5.797}, "sites": [["Co", "1a", 0, 0, 0], ["Ru", "1b", 0, 0, 0.5], ["Al", "2h", 0.5, 0.5, 0.2423]], "relaxed_in": "r²SCAN", "starting_structure": "a calculated one from the Open Quantum Materials Database"}, "values": {"magnetic_order": "antiferromagnetic", "kind_of_order_is_decided_in_this_method": true, "net_moment_μB_per_formula_unit": 0.0, "site_moments_μB": {"Co": [0.71, -0.71]}, "list_of_orders": [{"order": "spins opposed in half of the Co–Co pairs at 2.92 Å, half at 5.81 Å and none at 5.83 Å (0.5 μB on Co)", "energy_meV_per_magnetic_atom": -3.2}, {"order": "spins opposed in half of the Co–Co pairs at 2.92 Å, none at 5.81 Å and none at 5.83 Å (0.5 μB on Co)", "energy_meV_per_magnetic_atom": -2.0}, {"order": "the ground state's order (spins opposed in half of the Co–Co pairs at 2.92 Å, all at 5.81 Å and none at 5.83 Å)", "energy_meV_per_magnetic_atom": -1.8}, {"order": "parallel spins (0.2 μB on Co)", "energy_meV_per_magnetic_atom": 0}]}, "ground_state": {"method": "r²SCAN", "program": "dft", "energy_above_hull_meV_per_atom": 27}, "notes_on_the_results": {"notes": ["By their coarse meshes of k-points, the list's energies can be several meV off.", "The crystal lies 27 meV per atom above another structure of this formula, one from the Materials Project in space group Fm-3m.", "Spins are opposed in half of the Co–Co pairs at 2.93 Å and in all at 4.14 Å. The spins form alternating (101) layers, 2.6 Å apart. DFT often gives a metal weak moments that the real one lacks, so this one's may not be real.", "This is the lowest state found from nine collinear starts. The list's distances and energies, per Co, are from rougher runs with fewer k-points, on the structure relaxed from parallel spins. With the two compared states relaxed and with the full k-points, this state lies 8.0 meV per Co below parallel spins. The order that is lowest in the list ends 1.2 meV per Co above this one. The list leaves out the state without moments, which lies at +1.0.", "In its magnetic order, a distortion strains the crystal by up to 0.7%, which is averaged out in the structure that is given."]}}